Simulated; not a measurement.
{"formula": "La2NI2F", "space_group": "Ibam", "property": "electric field gradients and quadrupole couplings", "method": {"name": "r²SCAN+rVV10", "program": "dft", "known_error": "In our tests on 74 crystals, 83 quadrupole couplings of various elements lay typically 10% from the measured ones, and within 25% four times in five, though small ones can be far off."}, "notes": ["The gradients are for atoms at rest. Vzz is the tensor's principal value of largest size. A coupling is the size of eQVzz/h, for the isotope's tabulated quadrupole moment Q (Stone, IAEA, INDC(NDS)-0833, 2021).", "Spin–orbit coupling is left out, which can move the gradients at and beside I. In our tests it moved some heavy elements' by next to nothing, and Bi's in Bi₂Se₃ by over half.", "The remaining notes are on the crystal's structure and ground state.", "The gap of a halide in r²SCAN+rVV10 is typically 25 to 35% too narrow, by our tests.", "With spin–orbit coupling a gap in r²SCAN+rVV10 is usually too narrow, so it needn't be nearer the real one than the gap without."], "structure": {"cell": {"a": 6.004, "b": 17.929, "c": 5.967}, "sites": [["La", "8j", 0.2168, 0.0688, 0], ["N", "4a", 0, 0, 0.25], ["I", "8j", 0.2403, 0.3313, 0], ["F", "4b", 0.5, 0, 0.25]], "relaxed_in": "r²SCAN+rVV10", "starting_structure": "a calculated one from the Alexandria database"}, "values": {"sites": {"La": {"Vzz_1e21_V_per_m2": 13.7, "asymmetry": 0.09, "isotope": "139La", "quadrupole_coupling_size_MHz": 68.2, "highest_NQR_line_MHz": 14.6}, "N": {"Vzz_1e21_V_per_m2": 0.79, "asymmetry": 0.72, "isotope": "14N", "quadrupole_coupling_size_MHz": 0.393, "highest_NQR_line_MHz": 0.365}, "I": {"Vzz_1e21_V_per_m2": -5.05, "asymmetry": 0.41, "Vzz_axis": "at 63° to its shortest bond (to La)", "isotope": "127I", "quadrupole_coupling_size_MHz": 84.0, "highest_NQR_line_MHz": 24.4}, "F": {"Vzz_1e21_V_per_m2": -0.87, "asymmetry": 0.35}}}, "ground_state": {"method": "r²SCAN+rVV10", "program": "dft", "energy_above_hull_meV_per_atom": 0, "magnetic_order": "none"}, "notes_on_the_results": {"notes": ["By Löwdin's projections, I's p orbital along the axis of Vzz holds 1.82 electrons, and the two across it 1.77 each on average. These counts move charge from anions to cations, so they compare only between sites with like neighbours, and to about 0.03 electron. In our tests an imbalance of under 0.2 electron followed the gradient poorly."]}, "run_times": {"this_property": ["r²SCAN+rVV10 single point with electric field gradients (12 atoms, 144 k-points): 42 s on 4 vCPUs (Intel Xeon).", "r²SCAN+rVV10 single point (12 atoms, 144 k-points): 63 s on 4 vCPUs (Intel Xeon).", "Together these used 7.0 vCPU-minutes."]}}